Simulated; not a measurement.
{"formula": "Pt", "space_group": "Fm-3m", "property": "sound speeds, the Debye temperature, and rough estimates of the thermal conductivity", "method": {"name": "Christoffel's equation for sound, starting from the crystal as relaxed in vdW-DF3-opt2", "program": "VASP 6.6.1", "run_in": "vdW-DF3-opt2", "by_quantity": ["Debye temperature, longitudinal speed of sound, transverse speed of sound: vdW-DF3-opt2, from the elastic constants"], "in_general": "The elastic constants, from strained cells in the ground state's own method, give the speeds and the Debye temperature. Cahill's model gives the conductivity of a glass, and Slack's formula a rough one for the crystal, with no scattering calculated and the anharmonicity guessed from Poisson's ratio. In our test on 51 measured crystals, with r²SCAN's elastic constants, Slack's was typically off by a factor of 2.6, either way. The ground state's own program gives the stresses. Our own scripts fit the elastic constants to them, and apply the published formulas."}, "structure": {"cell": {"a": 3.946}, "sites": [["Pt", "4a", 0, 0, 0]], "relaxed_in": "vdW-DF3-opt2", "starting_structure": "a measured one from the Crystallography Open Database"}, "values": {"longitudinal_sound_speed_of_a_polycrystal_in_km/s": 4.02, "shear_sound_speed_of_a_polycrystal_in_km/s": 1.62, "Debye_mean_of_the_sound_speeds_in_km/s": 1.84, "highest_sound_speed_in_any_direction_in_km/s": 4.09, "lowest_sound_speed_in_any_direction_in_km/s": 1.46, "acoustic_impedance_of_a_polycrystal_in_MRayl": 84.7, "Debye_temperature_from_the_elastic_constants_in_K": 220, "least_lattice_thermal_conductivity_at_300_K_by_Cahill's_model_in_W/(m_K)": 0.61, "lattice_thermal_conductivity_at_300_K_by_Slack's_formula_in_W/(m_K)": null}, "notes_on_the_results": {"notes": ["Sound, from the elastic constants by VASP's vdW-DF3-opt2: in a polycrystal 4.02 km/s lengthwise and 1.62 in shear, from a bulk modulus of 267 GPa, a shear modulus of 55.6 GPa and a density of 21.08 g/cm³. Its acoustic impedance is 84.7 MRayl.", "The three waves' speeds in km/s are 3.94, 1.74 and 1.74 along a. Over all directions they range from 1.46 to 4.09.", "Debye temperature: 220 K, from a mean speed of 1.84 km/s, which is over the single crystal's directions and weights the slowest waves most.", "Cahill's model gives 0.61 W/(m K) at 300 K for the conductivity that its lattice would have as a glass, which is roughly the least that it could have.", "In vdW-DF3-opt2 it is a metal, whose electrons carry and scatter heat, so Slack's estimate is left out."]}, "run_times": {"this_calculation": ["The learned potential PET-OMat, finite-difference Hessian to precondition DFT's relaxation, 2 runs (1 atom): 1 s each on 4 vCPUs (AMD EPYC).", "VASP, vdW-DF3-opt2 relaxation in a fixed cell for the elastic constants, 2 runs (1 atom, 29×29×29 k-mesh, 1 step): 61 to 62 s each on 16 vCPUs (AMD EPYC).", "Together these used 33 vCPU-minutes."]}}